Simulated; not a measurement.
{"formula": "CuAlSe2", "space_group": "P-4m2", "property": "Seebeck coefficient against doping and temperature", "of": {"carriers": "electrons"}, "method": {"name": "Boltzmann equation at a constant relaxation time, on HSE06's bands with spin–orbit coupling, as our own script fitted them to its levels and r²SCAN's", "program": "The DFT code and BoltzTraP2 26.3.1", "known_error": "In our only tests with gaps over 1 eV in r²SCAN, on three oxides and TiCoSb, whose gaps reach 2.2 eV, it fell short of all 14 measured coefficients, typically by a third."}, "notes": ["BoltzTraP2 interpolated the bands from 196 k-points that symmetry leaves distinct, and misses further points near the edges by about 1 meV.", "Each mass is that of one parabolic band with as many electrons and the same conductivity or Seebeck coefficient.", "The values without an axis are for grains of all orientations side by side.", "While one sign of carrier conducts, the coefficient depends on how the relaxation time changes with energy, and not on its length. The second set of values has scattering in proportion to the density of states, which in doped crystals missed measurements by more, nearly always falling short, and sometimes had the wrong sign.", "Doping only moves the Fermi level in the static crystal's bands, which is crude at 10²¹ per cm³. Phonon drag and polarons are left out, and whether the crystal can be so doped or so heated isn't calculated.", "The remaining notes are on the crystal's structure and ground state.", "r²SCAN+rVV10 puts Cu's and Ag's filled d levels too high, so such a compound's gap is typically 0.6 to 1.1 eV too narrow, and can close."], "caution": "Some of these results are doubtful; see the notes after them.", "values": {"net_doping_per_cm3": [1e+18, 1e+19, 1e+20, 1e+21], "seebeck_coefficient_microvolt_per_K": {"300 K": [-302, -128, -35, null], "600 K": [-394, -206, -74, null], "900 K": [-456, -264, -120, null]}, "seebeck_coefficient_with_scattering_by_density_of_states_microvolt_per_K": {"300 K": [-251, -88, -11, null], "600 K": [-338, -153, -24, null], "900 K": [-390, -198, -41, null]}, "seebeck_coefficient_by_axis_microvolt_per_K": {"a": {"300 K": [-303, -128, -35, null], "600 K": [-395, -207, -74, null], "900 K": [-457, -266, -121, null]}, "c": {"300 K": [-300, -126, -33, null], "600 K": [-391, -203, -71, null], "900 K": [-452, -260, -115, null]}}, "conductivity_over_relaxation_time_1e18_per_ohm_m_s": {"300 K": [0.12, 1.2, 9.4, null], "600 K": [0.11, 1.1, 9.1, null], "900 K": [0.11, 1.0, 8.7, null]}, "conductivity_over_relaxation_time_by_axis_1e18_per_ohm_m_s": {"a": {"300 K": [0.14, 1.4, 11, null], "600 K": [0.13, 1.3, 11, null], "900 K": [0.12, 1.2, 10, null]}, "c": {"300 K": [0.087, 0.83, 6.3, null], "600 K": [0.08, 0.77, 6.1, null], "900 K": [0.072, 0.71, 5.8, null]}}, "fermi_level_above_the_conduction_band_bottom_eV": {"300 K": [-0.02, 0.06, 0.3, null], "600 K": [-0.11, 0.03, 0.29, null], "900 K": [-0.21, -0.02, 0.26, null]}, "conductivity_mass_in_electron_masses": {"300 K": [0.23, 0.24, 0.3, null], "600 K": [0.25, 0.25, 0.31, null], "900 K": [0.27, 0.27, 0.32, null]}, "seebeck_mass_in_electron_masses": {"300 K": [0.22, 0.23, 0.25, null], "600 K": [0.23, 0.23, 0.27, null], "900 K": [0.25, 0.25, 0.32, null]}, "highest_power_factor_over_relaxation_time_1e10_W_per_m_K2_s": {"300 K": 2.6, "600 K": 11, "900 K": 29}, "doping_at_that_power_factor_per_cm3": {"300 K": 3e+20, "600 K": 3e+20, "900 K": 4e+20}, "seebeck_coefficient_at_that_power_factor_microvolt_per_K": {"300 K": -35, "600 K": -69, "900 K": -105}, "with_a_coefficient_of_at_least_100_microvolt_per_K": {"highest_power_factor_over_relaxation_time_1e10_W_per_m_K2_s": {"300 K": 1.9, "600 K": 5.3}, "doping_at_that_power_factor_per_cm3": {"300 K": 9e+18, "600 K": 3e+19}, "seebeck_coefficient_at_that_power_factor_microvolt_per_K": {"300 K": -133, "600 K": -134}}, "gap_of_these_bands_eV": 2.05}, "structure": {"cell": {"a": 3.868, "c": 5.691}, "sites": [["Cu", "1a", 0, 0, 0], ["Al", "1b", 0.5, 0.5, 0], ["Se", "2g", 0, 0.5, 0.2667]], "relaxed_in": "r²SCAN+rVV10", "starting_structure": "a calculated one from the Alexandria database"}, "ground_state": {"method": "r²SCAN+rVV10", "program": "dft", "energy_above_hull_meV_per_atom": 100, "magnetic_order": "none"}, "notes_on_the_results": {"notes": ["The bands are r²SCAN's, corrected by a fit to HSE06's own levels at 63 k-points. Near the edges the fit misses a point that is left out of it by about 2 meV, on average.", "The bands have a gap of 2.05 eV, against a gap of 1.51 eV in r²SCAN with spin–orbit coupling.", "Within 0.3 eV of their bottom, the conduction bands have minima at Γ (one valley).", "A null Seebeck coefficient at one doping is where the Fermi level would lie over 0.5 eV beyond the gap, which wasn't calculated.", "The highest power factor is sought among the dopings of 10¹⁷ to 10²¹ per cm³ that give the coefficient the carriers' own sign, and leave the Fermi level within 0.5 eV of the gap. At 300, 600 and 900 K it is still rising at one of those limits. At 300 and 600 K its coefficient is under 100 μV/K in size, so the carriers' own conduction of heat would leave a poor thermoelectric.", "The remaining notes are on the crystal's structure and ground state.", "The crystal lies 100 meV per atom above another structure of this formula, a measured one (COD 1542202) in space group I-42d."]}, "run_times": {"this_property": ["r²SCAN single point, 2 runs (4 atoms): 10 s (100 k-points) and 10 s (490 k-points) on 4 vCPUs (AMD EPYC).", "r²SCAN single point with band energies, 2 runs (4 atoms, 100 k-points): 4 s (bands at 3 k-points) and 6 s (bands at 88 k-points) on 4 vCPUs (AMD EPYC).", "r²SCAN+SOC single point with band energies, 5 runs (4 atoms, 100 k-points): from 8 s (bands at 3 k-points) to 23 s (bands at 90 k-points) on 4 vCPUs (AMD EPYC), summing to 77 s.", "Gaussian-process model of a hybrid's correction to the bands, 3 runs: 1 to 2 s each on 4 vCPUs (AMD EPYC), summing to 5 s.", "HSE06+SOC single point with band energies, 2 runs (4 atoms, 64 k-points, light settings): 48 s (bands at 20 k-points) and 59 s (bands at 28 k-points) on 16 vCPUs (AMD EPYC).", "BoltzTraP2, band interpolation and Boltzmann transport (4 atoms, 12 bands, 196 irreducible k-points): 19 s on 4 vCPUs (AMD EPYC).", "BoltzTraP2, band interpolation and search for valleys (4 atoms, 12 bands, 196 irreducible k-points): 15 s on 4 vCPUs (AMD EPYC).", "Together these used 38 vCPU-minutes."]}}